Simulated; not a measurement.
{"formula": "Ba2MnCmO6", "space_group": "Fm-3m", "property": "magnetic ground state among collinear orders", "method": {"name": "r²SCAN+U (U = 1.7 eV on Mn)", "program": "dft", "known_error": "On oxides and halides with a U in our tests, it told rightly whether a magnet has a net moment or is an antiferromagnet in 158 of 184, missed measured ordered moments by 0.3 μB on average, and gave an order to 10 of 11 that really have none."}, "notes": ["The moments are spins alone, and a site's is that within a sphere whose radius is about 0.4 of its atom's shortest bond.", "The values with spin–orbit coupling rest on a further run, with no atom moved and the spins started along c. All the others leave it out.", "The polarisation is averaged over about 0.1 eV.", "Nearly all the compounds of Cm from which the hull is built are copies of like elements' compounds, so a missing competing phase is likelier than usual.", "The fillings of the 5f orbitals in these states weren't compared, so some of the difference between them may not be a coupling of the spins."], "caution": "Some of these results are doubtful; see the notes after them.", "values": {"magnetic_order": "ferromagnetic", "kind_of_order_is_decided_in_this_method": true, "net_moment_μB_per_formula_unit": 9.0, "magnetisation_T": 0.74, "site_moments_μB": {"Mn": 2.86, "Cm": 5.64, "O": -0.09}, "spin_polarisation_at_fermi_level_percent": 100, "whole_band_gap_of_the_insulating_spin_eV": 3.55, "with_spin_orbit": {"sizes_of_spin_moments_μB": {"Mn": 2.87, "Cm": 5.36}, "net_spin_moment_μB_per_formula_unit": 8.82}, "without_it_on_the_same_k_points": {"sizes_of_spin_moments_μB": {"Mn": 2.86, "Cm": 5.64}, "net_spin_moment_μB_per_formula_unit": 9.0}, "list_of_orders": [{"order": "parallel spins", "energy_meV_per_magnetic_atom": 0}, {"order": "spins opposed in 1/4 of the Cm–Mn pairs at 4.14 Å", "energy_meV_per_magnetic_atom": 17.5}, {"order": "spins opposed in 1/6 of the Cm–Mn pairs at 4.14 Å", "energy_meV_per_magnetic_atom": 41}, {"order": "spins opposed in 1/3 of the Cm–Mn pairs at 4.14 Å", "energy_meV_per_magnetic_atom": 42}, {"order": "Cm opposed to Mn (spins opposed in all of the Cm–Mn pairs at 4.14 Å)", "energy_meV_per_magnetic_atom": 80}]}, "structure": {"cell": {"a": 8.282}, "sites": [["Ba", "8c", 0.25, 0.25, 0.25], ["Mn", "4a", 0, 0, 0], ["Cm", "4b", 0.5, 0.5, 0.5], ["O", "24e", 0.2341, 0, 0]], "relaxed_in": "r²SCAN+U (U = 1.7 eV on Mn)", "starting_structure": "a guess, made by putting other elements into another crystal's structure, with its cell estimated from like compounds, by learned potentials and a fit to DFT's volumes"}, "ground_state": {"method": "r²SCAN+U", "program": "dft", "energy_above_hull_meV_per_atom": 33}, "notes_on_the_results": {"notes": ["By their coarse meshes of k-points, the list's energies can be several meV off.", "The pairs that O bridges at over 140° are Cm–O–Mn at 4.14 Å (180°).", "This is the lowest state found from seven collinear starts. The list's distances and energies, per Mn or Cm atom, are from rougher runs with fewer k-points, on the structure relaxed from parallel spins. With the two compared states relaxed and with the full k-points, the best other state of short period (spins opposed in 1/3 of the pairs at 4.14 Å) lies 38 meV per Mn or Cm atom higher. An order that turns over less often, as with two layers up and two down, or unevenly, as with one spin in four, lies closer to parallel spins, at +14.8 meV per Mn or Cm atom with the full k-points, but isn't counted as the best other state. The list leaves out further states, from +71 up.", "The electrons with a U may settle in several states, and this is the lowest that a search found in this cell.", "It is a half-metal, with its gap in the minority spin.", "The crystal comes out as a metal with its U, which suits insulators: a U favours moments, and an order of charges or orbitals that would open a gap can be missed."]}}